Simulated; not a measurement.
{"formula": "In7AlAs8", "space_group": "F-43m", "property": "point defect", "of": {"defect": "Mg on In's site", "site": ["In", "24g", 0.0007, 0.25, 0.25]}, "method": {"name": "r²SCAN+rVV10 supercell at one k-point, searched from several starting structures in PBEsol, corrected for its size, and set against HSE06's band edges", "program": "VASP 6.6.1, with our DFT code for the band edges and the permittivity, and pydefect 0.10.1 for the correction", "known_error": "Twenty-four acceptors' levels were 0.26 eV from measured ones on average, and mostly too deep; formation energies were 0.5 eV off for Schottky and Frenkel pairs, nearly all in halides, and a like calculation of neutral oxygen vacancies was 0.8 eV off."}, "notes": ["Only the nearest neighbours are listed, so longer bonds may be left out."], "caution": "The crystal's structure or ground state is in some doubt; see the notes after the results.", "values": {"host_band_gap_eV": 0.69, "stable_charges": [0, -1], "transition_levels": [{"charges": "0/-1", "above_valence_band_eV": 0.04, "below_conduction_band_eV": 0.66, "kind": "shallow acceptor"}], "formation_energy_with_fermi_level_at_valence_band_top_eV": {"0": 0.83, "-1": 0.87}, "formation_energy_with_fermi_level_in_mid_gap_eV": 0.52, "growth_for_these_energies": {"favours_the_defect": "most", "chemical_potentials_from_elements_at_0_K_eV": {"Mg": -1.26, "In": -0.66}, "in_equilibrium_with": ["the phases into which the crystal would decompose, in its place", "solid InAlAs₂ from Alexandria", "solid Mg₃As₂ from the Materials Project", "solid MgAs₄ from the Materials Project"]}}, "structure": {"cell": {"a": 12.055}, "sites": [["In", "4a", 0, 0, 0], ["In", "24g", 0.0007, 0.25, 0.25], ["Al", "4b", 0.5, 0.5, 0.5], ["As", "16e", 0.3804, 0.3804, 0.3804], ["As", "16e", 0.875, 0.875, 0.875]], "relaxed_in": "r²SCAN+rVV10", "starting_structure": "an ordered model of a disordered alloy, made by putting other elements into a structure from the Materials Project or the Crystallography Open Database and relaxing it with the learned potential PET-OMat"}, "ground_state": {"method": "r²SCAN+rVV10", "program": "our DFT code", "energy_above_hull_meV_per_atom": 8, "magnetic_order": "none"}, "notes_on_the_results": {"notes": ["Charges from +1 to −1 were calculated, in a supercell of 64 atoms whose images lie 12.1 Å apart. There, at one mean-value k-point, away from Γ, VASP relaxed seven defect structures with PBEsol, and then, with r²SCAN+rVV10, the best at each charge that the defect held. A relaxation stops, often at its first step in the second functional, once it is predicted to gain under 4 meV more in the first or 8 meV in the second, and that gain is counted. One that runs out of steps may have up to 50 meV left. The size correction (after Kumagai and Oba) uses a static permittivity of 13.7, from our DFT code's perturbation theory with r²SCAN. That functional gives this crystal a direct gap of only 0.43 eV, so the permittivity is a rough one, from a coarse k-mesh that avoids the points of high symmetry. Of two sites it is on the one that is lowest at a charge of −1, by 0.04 eV in PBEsol. Its other charges were started only there, and on another site its levels may differ.", "Aligned by the mean electrostatic potential, HSE06's valence-band top lies 0.15 eV below r²SCAN+rVV10's, and its conduction-band bottom 0.14 eV above r²SCAN+rVV10's, whose gap is 0.40 eV with the supercell's settings. Unless it is said below, a deep level stays put while those edges move, so its depth changes by that edge's shift.", "The level (0/−1) is shallow: no deeper state of its hole was found by a search that began in PBEsol, and a hydrogen-like model with a calculated band mass of 0.48 free-electron masses binds it by roughly 0.035 eV.", "At a charge of −1, it has 4 As at 2.55 to 2.58 Å, where In had 4 As at 2.61 to 2.64 Å.", "These energies put the crystal 8 meV per atom above its competing phases of other formulas, which is within the functional's error, so it is taken as level with them, which narrows the chemical potentials' range or fixes them.", "The remaining notes are on the crystal's structure and ground state.", "In r²SCAN+rVV10, a gap as narrow as this crystal's is often half the real one, or less."]}, "run_times": {"this_property": ["Our DFT code, r²SCAN single point, 2 runs (16 atoms): 6 s (3×3×3 k-mesh) and 12 s (5×5×5 k-mesh) on 4 vCPUs (AMD EPYC).", "Our DFT code, r²SCAN single point with band energies (16 atoms, 4×4×4 k-mesh, bands at 32 k-points): 15 s on 16 vCPUs (AMD EPYC).", "Our DFT code, r²SCAN single point with band energies, 2 runs (16 atoms, 4×4×4 k-mesh): 10 s (bands at 2 k-points) and 15 s (bands at 4 k-points) on 4 vCPUs (AMD EPYC).", "Our DFT code, HSE06 single point (16 atoms, 4×4×4 k-mesh): 91 s on 16 vCPUs (AMD EPYC).", "Our DFT code, r²SCAN DFPT permittivity and Born charges with their ground state (16 atoms, 3×3×3 k-mesh): 1.9 min on 16 vCPUs (AMD EPYC).", "Our DFT code, r²SCAN DFPT Γ-point phonons with their ground state (16 atoms, 3×3×3 k-mesh): 11 min on 16 vCPUs (AMD EPYC).", "pydefect, finite-size charge corrections, 6 runs: 2 to 3 s each on 4 vCPUs (AMD EPYC), summing to 17 s.", "Its runs, timed or not, include those on the perfect crystal, and any on an element, but not those behind its hull of competing phases."]}}